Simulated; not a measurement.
{"title": "Selective deposition: binding and first reactions of SiH₂I₂ [diiodosilane] on Si(100)-(2×1), with one H on each dimer atom", "notation": "A star marks what is bound to the surface.", "series": [{"series": "Selective deposition: SiH₂I₂ [diiodosilane] on each surface", "what_changes": "the surface"}, {"series": "Selective deposition: each precursor on Si(100)-(2×1), with one H on each dimer atom", "what_changes": "the precursor"}], "method": {"slab": "The slab was cut from the bulk crystal, with 7 atomic layers and an H-capped back. The lowest 2 layers and their H are held. For this record DFT relaxed all but the 32 held atoms of the slab's 80 (Si₅₆H₂₄), in a periodic cell of 10.87 by 10.87 Å at 90° (1.18 nm²) that is 30 Å high.", "dft": "Plane-wave PAW DFT, with a cutoff of 510 eV (around which the plane waves fade out), a 2×2 mesh of k-points shifted from Γ by 0.5 and 0.5 of a step, Gaussian smearing of 0.01 eV and a dipole correction. Each gas is one molecule in a box, at the same cutoff. Structures were converged on r²SCAN+rVV10's own forces, to 0.03 eV/Å unless a doubt says otherwise, by our optimiser, in which a learned potential only chooses the next point. Each energy is then a single point with a search for lower electronic states, magnetic ones included. The values in HSE06-D3(BJ), optB88-vdW, rev-vdW-DF2 and ωB97M-V are such single points on r²SCAN+rVV10's structures, and not those methods' own minima or saddles.", "search_for_poses": "Poses of the whole molecule were proposed by the learned potential PET-MAD-S 1.6.0 and another learned potential, from 208 starts and by brief heating. DFT relaxed 6 of the lowest. The bound state is the lowest that stayed whole, of those and of the reactions' own starts, and a lower one may exist.", "search_for_reactions": "The sorts of reaction were chosen by rule, from the molecule's groups and the face's sites. Each was searched with the potential PET-MAD (PET-MAD-S 1.6, learned from r²SCAN without spin), with D3(BJ) added, from many docked starts at a few sites of each kind and from the lowest poses, by climbing from half-made bonds and by driving them. A second search with a learned potential proposed further paths. DFT followed the likeliest paths of the likeliest sorts, going by their tops and by how firmly their products are held. A product is its own path's, and a lower one may lie at another site. A saddle has a negative curvature in DFT, and was followed down on both sides. No barrier was searched for between the gas, the bound state and a path's own start. A lower path, or another reaction altogether, may exist.", "warnings": "The optimiser's points go through the program's interface for dynamics, which can warn of a trajectory's energy whenever the search jumps to an unrelated structure. A real change of electronic state at a given structure shows against its single point, and is then listed as a doubt.", "states": "All of these are r²SCAN+rVV10's, unless a key names another method. An atom's number is its place in the cell, and a bonded neighbour is any atom within about 1.3 times the sum of the covalent radii, which at a saddle can be a mere contact. Energies count from the surface before the step, with any arriving gas far away. An imaginary wavenumber is from DFT's curvature along a direction that the optimiser's model gave, so its size is a lower limit. Bader's charges are left out where their basins were doubtful, and on a slab with covalent bonds between like atoms, where their signs can mislead. Löwdin's are on another scale, and are too positive by the electrons that their orbitals miss, as their mean shows. A slab's gap and edges are those of the whole thin slab at its k-points, surface states and underside included, so they aren't the material's own. Those points omit Γ, so they can overstate even the slab's gap, and serve only to compare states. Where a molecule has no bound empty level, its LUMO is a state of its box. The dipole is the whole cell's, and is positive where its positive end is on top. Lists of vibrations hold the other atoms still, and so can give a smaller imaginary one. Positions are those of the molecule and the atoms that hold it, with the vacuum along +z."}, "known_errors": ["This method's transition states missed our check against measurements: r²SCAN+rVV10 put 18 of 19, mostly of small molecules on silicon and metals, lower against the gas than experiments do, and was off by 0.38 eV on average (76% of their mean size, or 3.7 decades in a rate at 250 °C), and rev-vdW-DF2 by 0.30 eV (59%). A second check judged r²SCAN+rVV10's mean errors by pass marks that we fixed beforehand. Its measurements are mostly of small molecules, and its desorptions mostly of weakly bound ones, near 200 K. The 55 free-energy barriers to desorption from metals were 22% off, mostly too high, which passes, but is no better than guessing one value for all (rev-vdW-DF2 was 30% off, mostly too low, and misses). Without Au and Ag r²SCAN+rVV10's error is 32%, which would miss. The 31 on bare oxides and graphite were 18% off, which passes (rev-vdW-DF2 was 29% off, and misses). The 20 prefactors of desorption were 1.5 decades off, mostly too high, which only just passes, but is no better than guessing one value for all. The 16 free-energy barriers to a first reaction on metals were 26% off, mostly too low, which misses (rev-vdW-DF2 was 26% off, mostly too low, and misses). The 14 free-energy barriers to a layer's decomposition on metals were 51% off, mostly too high, which misses, and is no better than guessing one value for all (rev-vdW-DF2 was 50% off, and misses). The worst was four times too high, in a perfect layer that left its fragments no free site, and 3 more layers gave no value. The 10 chances that a precursor reacts at a collision were 4.2 decades off, too high in 8, which misses, and is no better than guessing one value for all (rev-vdW-DF2 was 4.0 decades off, too high in 8, and misses). About half of those references are our estimates from the dose that saturates a face, whereas the calculation is for its best site. The 12 chances that H₂ or CH₄ reacts at a collision with a metal were 1.6 decades off, too high in 12, which passes (rev-vdW-DF2 was 1.0 decades off, too high in 10, and passes). The 43 full layers' densities were 27% off, which misses. On metals the outcome was right for 42 of 43 molecules that react on heating, and 18 of 27 that leave whole, which misses. Another 5 of its slowest cases hadn't ended. No rate was checked for a precursor of Mo, Ru or Hf, on a native oxide, or for any precursor on a layer.", "In r²SCAN+rVV10, 39 bound states moved by 0.02 eV on average (1% of the binding), and by 0.2 eV at most. The tops of 34 fastest reactions moved by 0.11 eV (11% of the barrier): four were lower by 0.1 to 0.5 eV, and three were higher, the worst by 0.8 and 1.2 eV. Once a slower reaction's top fell by 0.5 eV, which made it the fastest. Both searches share their potentials and their rules for sites, so they can miss the same path.", "Outside the rates, energies are electronic ones, extrapolated to no smearing, with no zero-point, thermal or entropy terms and no spin–orbit coupling. They hold for this slab and coverage, and the slab's size wasn't varied for this case.", "The face is one ideal slab, without steps, defects or impurities other than any that its description names, and it carries one such molecule in each cell.", "These are calculated steps on ideal slabs, and no forecast of whether or where a film grows, even where the methods agree. A rule that we built on such steps called 22 of 50 published cases of selective deposition rightly (44%), where always saying “no selectivity” gets 25.", "Our H-terminated Si(100) is taken to keep all its H, but a dimer's loss of H₂ costs only 2.2 eV on average in r²SCAN+rVV10. So a hot face has some bare dimers, whose reactions are left out, and can outweigh those that are given."], "doubts": ["This is the flat monohydride, whereas a wafer that was last cleaned in HF is rougher and richer in H."], "binding": {"value": {"quantity": "adsorption energy, which is negative where it binds. With its sign turned it's the barrier to desorption, if none lies in the way of adsorption", "eV": {"r²SCAN+rVV10": -0.37, "HSE06-D3(BJ)": -0.62, "optB88-vdW": -0.51, "rev-vdW-DF2": -0.38, "ωB97M-V": -0.5}, "agreement": "The slab's 5 methods with dispersion agree on the sign, and span 0.25 eV, or 68% of r²SCAN+rVV10's value."}, "relaxed_poses_above_the_lowest_in_r²SCAN+rVV10_eV": "0.00, 0.00, 0.00, 0.01, 0.01, 0.02. These are the relaxations' own energies, before any search for a lower magnetic state.", "held_by": "no bond or hydrogen bond, going by distances", "shortest_distances_Å": {"its Si to the face's H": 2.77}, "states": {"the surface alone": {"bonded_neighbours_Å": {"H73": "Si49 1.49", "H78": "Si54 1.49"}, "loewdin_charges_e": {"H73": -0.04, "H78": -0.04, "mean of all atoms": 0.04}, "gap_eV": {"r²SCAN+rVV10": 1.69, "HSE06-D3(BJ)": 2.12}, "band_edges_from_the_vacuum_eV": {"r²SCAN+rVV10": {"highest_filled": -5.24, "lowest_empty": -3.56}, "HSE06-D3(BJ)": {"highest_filled": -5.49, "lowest_empty": -3.37}}, "dipole_e_Å": 0.04}, "the free molecule": {"bonded_neighbours_Å": {"Si81": "H82 1.48, H83 1.48, I85 2.44, I84 2.44", "I84": "Si81 2.44"}, "loewdin_charges_e": {"Si81": 0.59, "I84": -0.1, "mean of all atoms": 0.06}, "homo_lumo_gap_eV": {"r²SCAN+rVV10": 4.9, "HSE06-D3(BJ)": 5.47}}, "the bound molecule": {"bonded_neighbours_Å": {"H73": "Si49 1.49", "H78": "Si54 1.49", "Si81": "H83 1.48, H82 1.48, I84 2.44, I85 2.45", "I84": "Si81 2.44"}, "loewdin_charges_e": {"H73": -0.07, "H78": -0.07, "Si81": 0.56, "I84": -0.09, "mean of all atoms": 0.04}, "gap_eV": {"r²SCAN+rVV10": 1.68, "HSE06-D3(BJ)": 2.11}, "dipole_e_Å": -0.03}}, "vibrations": {"method": "r²SCAN+rVV10, harmonic, with imaginary wavenumbers written as negative", "moving_atoms": "H2I2Si", "zero_point_energy_less_the_reactants_eV": 0.01, "wavenumbers_per_cm": [2254, 2221, 912, 779, 671, 518, 387, 322, 106, 83, 35, 29, 23, 16, 12]}, "positions_Å": "Si49 3.25 4.90 14.93; Si54 -0.53 8.70 14.93; H73 2.93 5.23 16.35; H78 -0.19 8.38 16.35; Si81 1.91 7.47 17.90; H82 2.31 7.69 16.49; H83 1.33 8.68 18.50; I84 3.92 6.87 19.15; I85 0.24 5.69 17.99"}, "reactions": [{"sort": "a swap of its I for the hydrogen of the face's Si–H", "equation": "Si–H* + SiH₂I₂ → Si–I* + SiH₃I", "reacting_bonds": {"where_the_path's_search_began": "at a SiH bonded to three Si", "bonds_to_form": ["Si55–I84", "Si81–H79"], "bonds_to_break": ["Si55–H79"], "bonds_free_to_break_or_stay": ["Si81–I84"]}, "outcome": "One saddle was found on the path.", "values": [{"quantity": "barrier, from the bound molecule to the highest saddle", "eV": {"r²SCAN+rVV10": 1.42, "HSE06-D3(BJ)": 1.36, "optB88-vdW": 1.34, "rev-vdW-DF2": 1.31, "ωB97M-V": 1.56}, "agreement": "The slab's 5 methods with dispersion span 0.25 eV, or 18% of r²SCAN+rVV10's value."}, {"quantity": "energy of the highest saddle, from the reactants apart", "eV": {"r²SCAN+rVV10": 1.05, "HSE06-D3(BJ)": 0.74, "optB88-vdW": 0.84, "rev-vdW-DF2": 0.93, "ωB97M-V": 1.06}, "agreement": "The slab's 5 methods with dispersion agree on the sign, and span 0.32 eV, or 30% of r²SCAN+rVV10's value."}, {"quantity": "reaction energy with all the products on the surface, from the reactants apart", "eV": {"r²SCAN+rVV10": -0.51, "HSE06-D3(BJ)": -0.76, "optB88-vdW": -0.65, "rev-vdW-DF2": -0.53, "ωB97M-V": -0.62}, "agreement": "The slab's 5 methods with dispersion agree on the sign, and span 0.25 eV, or 49% of r²SCAN+rVV10's value."}, {"quantity": "reaction energy with the by-product in the gas, from the reactants apart", "eV": {"r²SCAN+rVV10": -0.25, "HSE06-D3(BJ)": -0.37, "optB88-vdW": -0.31, "rev-vdW-DF2": -0.28, "ωB97M-V": -0.29}, "agreement": "The slab's 5 methods with dispersion agree on the sign, and span 0.12 eV, or 48% of r²SCAN+rVV10's value."}, {"quantity": "desorption energy of the by-product, which includes the surface's relaxation afterwards, with no barrier searched for", "eV": {"r²SCAN+rVV10": 0.26, "HSE06-D3(BJ)": 0.39, "optB88-vdW": 0.34, "rev-vdW-DF2": 0.25, "ωB97M-V": 0.33}, "agreement": "The slab's 5 methods with dispersion agree on the sign, and span 0.14 eV, or 54% of r²SCAN+rVV10's value."}], "states": [{"state": "the path's start", "is": "a minimum", "energy_eV": -0.37, "lengths_Å": {"Si55–I84": 4.37, "Si81–H79": 2.9, "Si55–H79": 1.49, "Si81–I84": 2.45}, "bonded_neighbours_Å": {"Si55": "H79 1.49, Si47 2.35, Si42 2.36, Si54 2.40", "H79": "Si55 1.49", "Si81": "H83 1.48, H82 1.48, I85 2.44, I84 2.45", "I84": "Si81 2.45"}, "loewdin_charges_e": {"Si55": 0.15, "H79": -0.07, "Si81": 0.56, "I84": -0.09, "mean of all atoms": 0.04}, "gap_eV": {"r²SCAN+rVV10": 1.68, "HSE06-D3(BJ)": 2.12}, "dipole_e_Å": -0.03}, {"state": "the saddle", "is": "a saddle", "energy_eV": 1.05, "lengths_Å": {"Si55–I84": 3.32, "Si81–H79": 1.57, "Si55–H79": 1.74, "Si81–I84": 2.94}, "angles_deg": {"H79–Si55–I84": 64, "Si81–I84–Si55": 62, "Si55–H79–Si81": 156, "I84–Si81–H79": 77}, "imaginary_wavenumber_per_cm": 86, "bonded_neighbours_Å": {"Si55": "H79 1.74, Si47 2.34, Si42 2.35, Si54 2.41", "H79": "Si81 1.57, Si55 1.74", "Si81": "H83 1.47, H82 1.47, H79 1.57, I85 2.51, I84 2.94", "I84": "Si81 2.94"}, "loewdin_charges_e": {"Si55": 0.3, "H79": -0.12, "Si81": 0.65, "I84": -0.4, "mean of all atoms": 0.04}, "gap_eV": {"r²SCAN+rVV10": 1.28, "HSE06-D3(BJ)": 1.73}, "dipole_e_Å": -0.23}, {"state": "the path's end", "is": "a minimum", "energy_eV": -0.51, "lengths_Å": {"Si55–I84": 2.49, "Si81–H79": 1.48, "Si55–H79": 3.63, "Si81–I84": 3.74}, "bonded_neighbours_Å": {"Si55": "Si47 2.35, Si42 2.35, Si54 2.42, I84 2.49", "H79": "Si81 1.48", "Si81": "H82 1.48, H83 1.48, H79 1.48, I85 2.46", "I84": "Si55 2.49"}, "loewdin_charges_e": {"Si55": 0.17, "H79": -0.1, "Si81": 0.58, "I84": -0.1, "mean of all atoms": 0.04}, "gap_eV": {"r²SCAN+rVV10": 1.67, "HSE06-D3(BJ)": 2.1}, "dipole_e_Å": -0.17}, {"state": "the surface after the step", "is": "a minimum", "lengths_Å": {"Si55–I84": 2.48}, "bonded_neighbours_Å": {"Si55": "Si47 2.35, Si42 2.35, Si54 2.41, I84 2.48", "I84": "Si55 2.48"}, "loewdin_charges_e": {"Si55": 0.18, "I84": -0.12, "mean of all atoms": 0.04}, "gap_eV": {"r²SCAN+rVV10": 1.67, "HSE06-D3(BJ)": 2.1}, "band_edges_from_the_vacuum_eV": {"r²SCAN+rVV10": {"highest_filled": -5.43, "lowest_empty": -3.76}, "HSE06-D3(BJ)": {"highest_filled": -5.69, "lowest_empty": -3.59}}, "dipole_e_Å": -0.09}, {"state": "the leaving gas", "is": "a molecule of SiH₃I", "lengths_Å": {"Si81–H79": 1.48}, "bonded_neighbours_Å": {"H79": "Si81 1.48", "Si81": "H82 1.48, H83 1.48, H79 1.48, I85 2.44"}, "loewdin_charges_e": {"H79": -0.07, "Si81": 0.61, "mean of all atoms": 0.05}, "homo_lumo_gap_eV": {"r²SCAN+rVV10": 5.55, "HSE06-D3(BJ)": 6.06}}], "vibrations_at_its_top": {"method": "r²SCAN+rVV10, harmonic, with imaginary wavenumbers written as negative", "moving_atoms": "H3I2Si2", "zero_point_energy_less_the_reactants_eV": -0.03, "wavenumbers_per_cm": [2315, 2268, 1734, 855, 805, 749, 719, 666, 371, 337, 278, 241, 220, 155, 76, 63, 50, 39, 29, 17, -75]}, "positions_Å": {"the saddle": "Si42 6.84 9.43 13.75; Si47 9.62 12.19 13.74; Si54 10.43 8.60 14.91; Si55 8.73 10.31 14.81; H79 8.46 9.96 16.50; Si81 7.93 10.24 17.94; H82 6.47 10.42 18.01; H83 8.86 10.91 18.86; I84 7.88 12.90 16.70; I85 8.23 7.84 18.60", "the surface after the step": "Si42 6.86 9.43 13.71; Si47 9.60 12.17 13.71; Si54 10.37 8.66 14.94; Si55 8.66 10.36 14.89; I84 7.98 11.05 17.18"}}, {"sort": "exchange of its I with the face's Si–H", "equation": "Si–H* + SiH₂I₂ → Si–SiH₂I* + HI", "reacting_bonds": {"where_the_path's_search_began": "at a SiH bonded to three Si, with that group's own hydrogen", "bonds_to_form": ["H77–I84", "Si81–Si53"], "bonds_to_break": ["Si53–H77", "Si81–I84"]}, "outcome": "Two saddles were found on the path.", "doubts": ["Some of these results are doubtful; see the notes after them."], "values": [{"quantity": "barrier, from the bound molecule to the highest saddle", "eV": {"r²SCAN+rVV10": 1.58, "HSE06-D3(BJ)": 1.54, "optB88-vdW": 1.52, "rev-vdW-DF2": 1.46, "ωB97M-V": 1.69}, "agreement": "The slab's 5 methods with dispersion span 0.23 eV, or 15% of r²SCAN+rVV10's value."}, {"quantity": "energy of the highest saddle, from the reactants apart", "eV": {"r²SCAN+rVV10": 1.21, "HSE06-D3(BJ)": 0.91, "optB88-vdW": 1.01, "rev-vdW-DF2": 1.08, "ωB97M-V": 1.18}, "agreement": "The slab's 5 methods with dispersion agree on the sign, and span 0.30 eV, or 25% of r²SCAN+rVV10's value."}, {"quantity": "largest rise to a saddle on the path itself, between the two states that give it in r²SCAN+rVV10", "definition": "The energy of saddle 2 less that of intermediate 1. It's the path's largest rise from a minimum to a later saddle. It isn't that of the equation as written, since other bonds have changed too (in intermediate 1, H77–Si81 formed).", "eV": {"r²SCAN+rVV10": 1.71, "HSE06-D3(BJ)": 1.62, "optB88-vdW": 1.7, "rev-vdW-DF2": 1.63, "ωB97M-V": 1.84}, "agreement": "The slab's 5 methods with dispersion span 0.22 eV, or 13% of r²SCAN+rVV10's value."}, {"quantity": "reaction energy with all the products on the surface, from the reactants apart", "eV": {"r²SCAN+rVV10": 0.23, "HSE06-D3(BJ)": -0.12, "optB88-vdW": 0.06, "rev-vdW-DF2": 0.14, "ωB97M-V": 0.16}, "agreement": "The slab's 5 methods with dispersion disagree on the sign, and span 0.35 eV, or 152% of r²SCAN+rVV10's value."}, {"quantity": "reaction energy with the by-product in the gas, from the reactants apart", "eV": {"r²SCAN+rVV10": 0.44, "HSE06-D3(BJ)": 0.19, "optB88-vdW": 0.33, "rev-vdW-DF2": 0.36, "ωB97M-V": 0.37}, "agreement": "The slab's 5 methods with dispersion agree on the sign, and span 0.25 eV, or 57% of r²SCAN+rVV10's value."}, {"quantity": "desorption energy of the by-product, which includes the surface's relaxation afterwards, with no barrier searched for", "eV": {"r²SCAN+rVV10": 0.21, "HSE06-D3(BJ)": 0.31, "optB88-vdW": 0.27, "rev-vdW-DF2": 0.22, "ωB97M-V": 0.21}, "agreement": "The slab's 5 methods with dispersion agree on the sign, and span 0.10 eV, or 48% of r²SCAN+rVV10's value."}], "notes": ["Where two minima follow each other on the path, the saddle between them wasn't located. They can differ in conformation or in bonding."], "states": [{"state": "saddle 1", "is": "a saddle", "energy_eV": 1.21, "lengths_Å": {"H77–I84": 2.94, "Si81–Si53": 3.05, "Si53–H77": 1.73, "Si81–I84": 3.76}, "angles_deg": {"Si53–H77–I84": 97, "Si81–I84–H77": 23, "H77–Si53–Si81": 21, "I84–Si81–Si53": 62}, "imaginary_wavenumber_per_cm": 32, "bonded_neighbours_Å": {"Si53": "H77 1.73, Si45 2.32, Si44 2.34, Si50 2.40", "H77": "Si81 1.55, Si53 1.73", "Si81": "H83 1.47, H82 1.48, H77 1.55, I85 2.40", "I84": "none"}, "loewdin_charges_e": {"Si53": 0.29, "H77": -0.08, "Si81": 0.67, "I84": -0.53, "mean of all atoms": 0.04}, "gap_eV": {"r²SCAN+rVV10": 1.21, "HSE06-D3(BJ)": 1.67}, "dipole_e_Å": 0.02}, {"state": "the path's end", "is": "a minimum", "energy_eV": 0.23, "lengths_Å": {"H77–I84": 1.63, "Si81–Si53": 2.33, "Si53–H77": 5.0, "Si81–I84": 4.45}, "bonded_neighbours_Å": {"Si53": "Si81 2.33, Si44 2.36, Si45 2.36, Si50 2.41", "H77": "I84 1.63", "Si81": "H83 1.48, H82 1.48, Si53 2.33, I85 2.48", "I84": "H77 1.63"}, "loewdin_charges_e": {"Si53": 0.0, "H77": 0.09, "Si81": 0.43, "I84": -0.06, "mean of all atoms": 0.04}, "gap_eV": {"r²SCAN+rVV10": 1.69, "HSE06-D3(BJ)": 2.12}, "dipole_e_Å": -0.12}, {"state": "the surface after the step", "is": "a minimum", "lengths_Å": {"Si81–Si53": 2.34}, "bonded_neighbours_Å": {"Si53": "Si81 2.34, Si44 2.36, Si45 2.36, Si50 2.41", "Si81": "H82 1.48, H83 1.49, Si53 2.34, I85 2.46"}, "loewdin_charges_e": {"Si53": 0.0, "Si81": 0.44, "mean of all atoms": 0.04}, "gap_eV": {"r²SCAN+rVV10": 1.69, "HSE06-D3(BJ)": 2.12}, "band_edges_from_the_vacuum_eV": {"r²SCAN+rVV10": {"highest_filled": -5.38, "lowest_empty": -3.69}, "HSE06-D3(BJ)": {"highest_filled": -5.63, "lowest_empty": -3.51}}, "dipole_e_Å": -0.05}], "notes_on_the_results": {"doubts": ["Its path passes through a neutral SiH₃I with no bond to the face, and then climbs 1.71 eV. That molecule may desorb first, so this rate is an upper limit.", "By intermediate 1, H77–Si81 formed too. The energies include that.", "At saddle 1 none of the step's own bonds is clearly forming or breaking: each is either well beyond a bond's length or little changed by the unstable mode, in which H77 moves most. So it's either a very loose saddle or that of another motion on the way, such as a group's turning. Values that rest on it are this path's, and a better path may lie lower."]}}, {"sort": "scission of its Si–I bond", "equation": "SiH₂I₂ → SiH₂I* + I*, opening one of the face's Si–Si bonds", "reacting_bonds": {"where_the_path's_search_began": "with the molecule's Si brought to a SiH bonded to three Si, and its I to a SiH bonded to three Si, across the bond between those", "bonds_to_form": ["Si81–Si49", "I84–Si52"], "bonds_to_break": ["Si81–I84", "Si49–Si52"]}, "outcome": "One saddle was found on the path.", "values": [{"quantity": "barrier, from the bound molecule to the highest saddle", "eV": {"r²SCAN+rVV10": 1.89, "HSE06-D3(BJ)": 1.83, "optB88-vdW": 1.78, "rev-vdW-DF2": 1.74, "ωB97M-V": 2.08}, "agreement": "The slab's 5 methods with dispersion span 0.34 eV, or 18% of r²SCAN+rVV10's value."}, {"quantity": "energy of the highest saddle, from the reactants apart", "eV": {"r²SCAN+rVV10": 1.53, "HSE06-D3(BJ)": 1.21, "optB88-vdW": 1.27, "rev-vdW-DF2": 1.35, "ωB97M-V": 1.57}, "agreement": "The slab's 5 methods with dispersion agree on the sign, and span 0.36 eV, or 24% of r²SCAN+rVV10's value."}, {"quantity": "reaction energy with all the products on the surface, from the reactants apart", "eV": {"r²SCAN+rVV10": -0.3, "HSE06-D3(BJ)": -0.66, "optB88-vdW": -0.48, "rev-vdW-DF2": -0.33, "ωB97M-V": -0.46}, "agreement": "The slab's 5 methods with dispersion agree on the sign, and span 0.36 eV, or 120% of r²SCAN+rVV10's value."}], "notes": ["HSE06-D3(BJ)'s values are less sure, since the program warned of the saddle (dispersion reference change)."], "states": [{"state": "the saddle", "is": "a saddle", "energy_eV": 1.53, "lengths_Å": {"Si81–Si49": 3.08, "I84–Si52": 2.71, "Si81–I84": 3.28, "Si49–Si52": 2.61}, "angles_deg": {"I84–Si81–Si49": 68, "Si52–Si49–Si81": 99, "Si81–I84–Si52": 92, "Si49–Si52–I84": 84}, "imaginary_wavenumber_per_cm": 36, "bonded_neighbours_Å": {"Si49": "H73 1.78, Si48 2.34, Si41 2.36, Si52 2.61", "Si52": "H76 1.51, Si44 2.35, Si43 2.38, Si49 2.61, I84 2.71", "Si81": "H83 1.47, H82 1.47, H73 1.56, I85 2.45", "I84": "Si52 2.71"}, "loewdin_charges_e": {"Si49": 0.18, "Si52": 0.23, "Si81": 0.64, "I84": -0.25, "mean of all atoms": 0.04}, "gap_eV": {"r²SCAN+rVV10": 1.34, "HSE06-D3(BJ)": 1.77}, "dipole_e_Å": -0.04, "other_bonds_since_the_reactants": "H73–Si81 formed"}, {"state": "the path's end", "is": "a minimum", "energy_eV": -0.3, "lengths_Å": {"Si81–Si49": 2.36, "I84–Si52": 2.48, "Si81–I84": 3.46, "Si49–Si52": 4.52}, "bonded_neighbours_Å": {"Si49": "H73 1.50, Si48 2.35, Si81 2.36, Si41 2.37", "Si52": "H76 1.49, Si44 2.34, Si43 2.36, I84 2.48", "Si81": "H83 1.48, H82 1.48, Si49 2.36, I85 2.48", "I84": "Si52 2.48"}, "loewdin_charges_e": {"Si49": 0.1, "Si52": 0.28, "Si81": 0.43, "I84": -0.07, "mean of all atoms": 0.04}, "gap_eV": {"r²SCAN+rVV10": 1.74, "HSE06-D3(BJ)": 2.17}, "dipole_e_Å": -0.14}]}], "other_sorts_that_were_searched": [{"sort": "exchange of its H with the face's Si–H", "equation": "Si–H* + SiH₂I₂ → Si–SiHI₂* + H₂", "outcome": "The potential ranked it behind those above, so DFT didn't follow it."}], "rates": {"about": "Rates are by transition-state theory, from each named method's energies on r²SCAN+rVV10's structures, with a value for each temperature. The spread is the range of the methods' logarithms. rev-vdW-DF2 and optB88-vdW are close kin, so their agreement shows little. Gases are ideal, with their translation, rigid rotation, symmetry number and spin. Calculated vibrations are r²SCAN+rVV10's harmonic ones, of the whole molecule and of the surface's light atoms that it engages. A small imaginary one counts as real, and any under 50 cm⁻¹ is raised to that. Estimated vibrations come from a rule of ours, which turns a gas's rigid motions into soft vibrations and is fitted to calculated ones, so their prefactors are only typical ones. On 919 calculated states, most of them outside that fit, it misses the free energy's thermal part by 12% on average (about 13-fold in a rate at 280 °C), and by far more with bulky ligands, so it's shifted to match a like calculated state where there is one. Every site is taken to cover 0.2 nm², to match the calculated one, to ignore its neighbours and to trap each molecule that strikes it while it's empty. Desorption follows from that by detailed balance. “At once” marks a constant over kT/h, about 10¹³ s⁻¹, where this theory fails and no spread is given. A reaction's rate is how fast an unreacted site is converted for good, if that were its only reaction. A product can fall back until its by-product leaves, or until a further step uses it up, which is assumed to take a second. Only the time that a site spends unreacted is counted, so a rate can exceed that step's. The rate includes the wait for a molecule, so it can't exceed the collisions, and methods that all reach that limit may still differ on the barrier. Tunnelling, other conformers and a weakly bound molecule's free gliding are left out, so the spread isn't the whole error. These are single steps on an ideal face, and not rates of growth.", "celsius": [150, 250, 350, 450], "gas_pressure_Pa": 10, "log10_collisions_with_a_site_per_second": [4.2, 4.1, 4.1, 4.1], "the_whole_molecule": {"vibrations": "calculated", "entropy_of_adsorption_J_per_mol_K_at_250_C_and_1_bar": -173, "desorption": {"log10_rate_constant_per_second": {"r²SCAN+rVV10": ["at once", "at once", "at once", "at once"], "rev-vdW-DF2": ["at once", "at once", "at once", "at once"], "optB88-vdW": [12.2, "at once", "at once", "at once"], "HSE06-D3(BJ)": [10.8, 12.0, 12.8, "at once"], "ωB97M-V": [12.3, "at once", "at once", "at once"]}}, "log10_share_of_sites_taken_if_it_did_not_react": {"r²SCAN+rVV10": [-9.7, -10.3, -10.7, -11.0], "rev-vdW-DF2": [-9.5, -10.2, -10.6, -10.9], "optB88-vdW": [-8.0, -9.0, -9.6, -10.1], "HSE06-D3(BJ)": [-6.6, -7.9, -8.7, -9.2], "ωB97M-V": [-8.1, -9.0, -9.7, -10.1], "spread": [3.1, 2.4, 2.0, 1.8]}}, "reactions": [{"equation": "Si–H* + SiH₂I₂ → Si–I* + SiH₃I", "vibrations": "calculated", "over_its_transition_state_from_the_bound_molecule": {"log10_prefactor_per_second_at_250_C": 13.1, "arrhenius_activation_energy_eV_at_250_C": {"r²SCAN+rVV10": 1.39, "rev-vdW-DF2": 1.29, "optB88-vdW": 1.32, "HSE06-D3(BJ)": 1.34, "ωB97M-V": 1.54}, "log10_rate_constant_per_second": {"r²SCAN+rVV10": [-3.5, -0.3, 1.8, 3.4], "rev-vdW-DF2": [-2.2, 0.7, 2.7, 4.2], "optB88-vdW": [-2.6, 0.4, 2.4, 3.9], "HSE06-D3(BJ)": [-2.9, 0.2, 2.3, 3.8], "ωB97M-V": [-5.2, -1.7, 0.7, 2.4], "spread": [3.0, 2.4, 2.0, 1.8]}}, "log10_reverse_rate_constant_per_second": {"r²SCAN+rVV10": [-5.9, -2.4, -0.1, 1.6], "rev-vdW-DF2": [-4.7, -1.5, 0.7, 2.3], "optB88-vdW": [-5.1, -1.8, 0.5, 2.1], "HSE06-D3(BJ)": [-5.2, -1.9, 0.4, 2.0], "ωB97M-V": [-7.3, -3.6, -1.1, 0.8], "spread": [2.6, 2.1, 1.8, 1.5]}, "desorption_of_its_by_product": {"log10_rate_constant_per_second": {"r²SCAN+rVV10": ["at once", "at once", "at once", "at once"], "rev-vdW-DF2": ["at once", "at once", "at once", "at once"], "optB88-vdW": ["at once", "at once", "at once", "at once"], "HSE06-D3(BJ)": [12.3, 13.0, "at once", "at once"], "ωB97M-V": ["at once", "at once", "at once", "at once"]}}, "log10_chance_that_a_colliding_molecule_reacts_before_it_leaves": {"r²SCAN+rVV10": [-17.3, -14.8, -13.0, -11.7], "rev-vdW-DF2": [-15.9, -13.6, -12.0, -10.8], "optB88-vdW": [-14.8, -12.7, -11.3, -10.2], "HSE06-D3(BJ)": [-13.7, -11.8, -10.5, -9.5], "ωB97M-V": [-17.5, -14.9, -13.1, -11.8], "spread": [3.8, 3.1, 2.6, 2.3]}, "log10_rate_per_site_per_second_if_it_were_the_only_reaction": {"r²SCAN+rVV10": [-13.2, -10.6, -8.9, -7.6], "rev-vdW-DF2": [-11.7, -9.5, -7.9, -6.8], "optB88-vdW": [-10.6, -8.6, -7.2, -6.1], "HSE06-D3(BJ)": [-9.5, -7.7, -6.4, -5.5], "ωB97M-V": [-13.3, -10.7, -9.0, -7.7], "spread": [3.8, 3.0, 2.6, 2.2]}}, {"equation": "Si–H* + SiH₂I₂ → Si–SiH₂I* + HI", "vibrations": "calculated and estimated", "over_its_transition_state_from_the_bound_molecule": {"log10_prefactor_per_second_at_250_C": 13.0, "log10_rate_constant_per_second": {"r²SCAN+rVV10": [-5.7, -2.2, 0.3, 2.0], "rev-vdW-DF2": [-4.3, -1.0, 1.2, 2.8], "optB88-vdW": [-5.0, -1.6, 0.7, 2.4], "HSE06-D3(BJ)": [-5.2, -1.7, 0.6, 2.3], "ωB97M-V": [-7.0, -3.2, -0.6, 1.3], "spread": [2.7, 2.2, 1.8, 1.5]}}, "log10_rate_per_site_per_second_if_it_were_the_only_reaction": {"r²SCAN+rVV10": [-15.4, -12.5, -10.5, -9.0], "rev-vdW-DF2": [-13.8, -11.2, -9.4, -8.1], "optB88-vdW": [-13.1, -10.6, -8.9, -7.6], "HSE06-D3(BJ)": [-11.8, -9.6, -8.1, -6.9], "ωB97M-V": [-15.1, -12.2, -10.3, -8.8], "spread": [3.6, 2.9, 2.4, 2.1]}}, {"equation": "SiH₂I₂ → SiH₂I* + I*, opening one of the face's Si–Si bonds", "vibrations": "calculated and estimated", "over_its_transition_state_from_the_bound_molecule": {"log10_prefactor_per_second_at_250_C": 13.1, "log10_rate_constant_per_second": {"r²SCAN+rVV10": [-9.2, -4.9, -2.0, 0.1], "rev-vdW-DF2": [-7.3, -3.4, -0.7, 1.2], "optB88-vdW": [-7.8, -3.8, -1.1, 0.9], "HSE06-D3(BJ)": [-8.5, -4.3, -1.5, 0.5], "ωB97M-V": [-11.3, -6.7, -3.5, -1.2], "spread": [4.0, 3.3, 2.8, 2.4]}}, "log10_rate_per_site_per_second_if_it_were_the_only_reaction": {"r²SCAN+rVV10": [-18.8, -15.2, -12.8, -11.3], "rev-vdW-DF2": [-16.8, -13.6, -11.4, -10.9], "optB88-vdW": [-15.8, -12.8, -10.8, -10.0], "HSE06-D3(BJ)": [-15.1, -12.2, -10.2, -9.0], "ωB97M-V": [-19.4, -15.7, -13.2, -11.3], "spread": [4.3, 3.5, 3.0, 2.3]}}]}, "run_times": ["placing of the adsorbate's starts, by geometry alone: 2 s on 4 vCPUs (AMD EPYC).", "relaxations with a learned potential, and not DFT, 2 runs (85 atoms): 1 to 16 s each on one shared H100.", "anneals by molecular dynamics, and relaxations with a learned potential, and not DFT, 4 runs (80 to 85 atoms): 41 to 60 s each on one shared H100.", "search for poses with the learned potential PET-MAD-S 1.6.0 and D3 (85 atoms): 667 s on 16 vCPUs (AMD EPYC).", "r²SCAN+rVV10 relaxation, with the learned potential PET-MAD choosing the steps, 14 runs (80 to 85 atoms): 26 to 110 s each on 16 vCPUs (AMD EPYC, Intel Xeon).", "r²SCAN+rVV10 single point, with a search for lower electronic states, 21 runs (80 to 85 atoms): 43 to 214 s each on 16 vCPUs (AMD EPYC, Intel Xeon).", "r²SCAN+rVV10 relaxation of a molecule in the DFT code, with the learned potential PET-MAD choosing the steps, 3 runs (2 to 5 atoms): 10 to 16 s each on 8 vCPUs (AMD EPYC).", "r²SCAN+rVV10 single point of a molecule in the DFT code, with a search for lower electronic states, 3 runs (2 to 5 atoms): 16 to 22 s each on 8 vCPUs (AMD EPYC).", "search for the step's paths with the learned potential PET-MAD and D3(BJ), 4 runs (85 atoms): 1,971 to 3,945 s each on 16 vCPUs (AMD EPYC).", "first guesses at the step's saddles with the learned potential PET-MAD and D3(BJ), 4 runs (85 atoms): 164 to 343 s each on 16 vCPUs (AMD EPYC, Intel Xeon).", "searches for saddles and their ends with a learned potential, and not DFT, 12 runs (85 atoms): 6 to 306 s each on one shared H100.", "turning groups about their bonds, with no energies, 4 runs: 3 s each on 4 vCPUs (AMD EPYC).", "checks of the proposed structures with the learned potential PET-MAD and D3(BJ), 4 runs (85 atoms): 87 to 228 s each on 8 vCPUs (AMD EPYC).", "r²SCAN+rVV10 search for saddles and their ends in the DFT code, with the learned potential PET-MAD choosing the steps, 3 runs (85 atoms): 1,170 to 2,056 s each on 32 vCPUs (Intel Xeon).", "rev-vdW-DF2 single point of a molecule in the DFT code, with a search for lower electronic states, 3 runs (2 to 5 atoms): 9 to 28 s each on 8 vCPUs (AMD EPYC).", "optB88-vdW single point of a molecule in the DFT code, with a search for lower electronic states, 3 runs (2 to 5 atoms): 9 to 25 s each on 8 vCPUs (AMD EPYC).", "HSE06-D3(BJ) single point of a molecule in the DFT code, with a search for lower electronic states, 3 runs (2 to 5 atoms): 9 to 20 s each on 8 vCPUs (AMD EPYC).", "ωB97M-V single point of a molecule in the DFT code, with a search for lower electronic states, 3 runs (2 to 5 atoms): 39 to 67 s each on 8 vCPUs (AMD EPYC).", "rev-vdW-DF2 single point, with a search for lower electronic states, 2 runs (80 to 85 atoms): 31 to 65 s each on 16 vCPUs (AMD EPYC, Intel Xeon).", "optB88-vdW single point, with a search for lower electronic states, 2 runs (80 to 85 atoms): 44 to 45 s each on 16 vCPUs (AMD EPYC).", "HSE06-D3(BJ) single point, with a search for lower electronic states (80 atoms): 17 s on one H200.", "ωB97M-V single point, with a search for lower electronic states (80 atoms): 43 s on one H200.", "rev-vdW-DF2 single points on 4 structures in the DFT code, with a search for lower electronic states (85 atoms): 241 s on 16 vCPUs (Intel Xeon).", "optB88-vdW single points on 4 structures in the DFT code, with a search for lower electronic states (85 atoms): 241 s on 16 vCPUs (Intel Xeon).", "HSE06-D3(BJ) single points on 4 structures in the DFT code, with a search for lower electronic states (85 atoms): 1,027 s on 16 vCPUs (AMD EPYC).", "ωB97M-V single points on 4 structures in the DFT code, with a search for lower electronic states (85 atoms): 4,510 s on 16 vCPUs (AMD EPYC).", "rev-vdW-DF2 single points on 6 structures in the DFT code, with a search for lower electronic states (85 atoms): 301 s on 16 vCPUs (AMD EPYC).", "optB88-vdW single points on 6 structures in the DFT code, with a search for lower electronic states (85 atoms): 708 s on 16 vCPUs (Intel Xeon).", "HSE06-D3(BJ) single points on 6 structures in the DFT code, with a search for lower electronic states (85 atoms): 2,641 s on 16 vCPUs (Intel Xeon).", "ωB97M-V single points on 6 structures in the DFT code, with a search for lower electronic states (85 atoms): 6,631 s on 16 vCPUs (AMD EPYC).", "rev-vdW-DF2 single points on 3 structures in the DFT code, with a search for lower electronic states (85 atoms): 134 s on 16 vCPUs (AMD EPYC).", "optB88-vdW single points on 3 structures in the DFT code, with a search for lower electronic states (85 atoms): 126 s on 16 vCPUs (AMD EPYC).", "HSE06-D3(BJ) single points on 3 structures in the DFT code, with a search for lower electronic states (85 atoms): 1,324 s on 16 vCPUs (Intel Xeon).", "ωB97M-V single points on 3 structures in the DFT code, with a search for lower electronic states (85 atoms): 6,626 s on 16 vCPUs (Intel Xeon).", "r²SCAN+rVV10 force constants by finite differences in the DFT code, 7 runs (80 to 85 atoms): 62 to 547 s each on 16 vCPUs (AMD EPYC, Intel Xeon).", "r²SCAN+rVV10 force constants by finite differences in the DFT code, 2 runs (5 atoms): 121 to 164 s each on 8 vCPUs (AMD EPYC, Intel Xeon).", "HSE06-D3(BJ) single point, with a search for lower electronic states (85 atoms): 1,046 s on 16 vCPUs (Intel Xeon).", "ωB97M-V single point, with a search for lower electronic states (85 atoms): 2,832 s on 16 vCPUs (Intel Xeon)."]}